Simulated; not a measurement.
{"formula": "Co4Ni8Cu", "space_group": "C2/m", "property": "orbital make-up of the electronic states", "method": {"name": "r²SCAN, with Löwdin's projections of the states", "program": "our DFT code", "known_error": "In our tests on 61 crystals, our DFT code and VASP agreed within 0.05 eV on a centre and 1 point on a share nine times in ten, but another choice of orbitals often changes a share by 10 to 60% of itself, and typically moves a centre by 0.1 eV, or by 0.3 for an early metal's d and 0.7 for a metal's p."}, "notes": ["Our DFT code projects the states on free atoms' orbitals, made orthogonal by Löwdin's method, and our own script averages over energy, so counts and shares are approximate.", "A shell's centre is the mean energy of the middle 80% of its filled states, over all its element's atoms, and its marks are the means around their 10% and 90% points. Its count includes its share of the bonds, so a formally empty shell has one too.", "Energies are from the Fermi level, and states are counted down to −12 eV. A shell may have gaps between its marks, so its centre is a mean and needn't be a level. Weight in a distant band can pull a mark far out, and the centre too.", "Densities of states are of both spins, and are converged to about 5%, except beside narrow peaks and in dips. Those at the Fermi level are averaged over about 0.1 eV, so beside a steep edge they take in its tail.", "The rest of the states lies in shells that aren't named, such as most elements' outer s, or in no orbital, as between the atoms. Most metals' empty p shells aren't projected on, so their neighbours' counts and shares take in part of that weight.", "The remaining notes are on the crystal's structure and ground state.", "r²SCAN puts the magnetic metals Cr, Fe and Co too low in energy beside many of their compounds, so one that has been made can seem unstable, most of all where that element is among its competing phases.", "r²SCAN can give a metal moments that are too large, or that the real one lacks, and can choose the wrong order."], "structure": {"cell": {"a": 7.664, "b": 3.544, "c": 10.244, "beta": 92.27}, "sites": [["Co", "4i", 0.1549, 0, 0.5367], ["Co", "4i", 0.3825, 0, 0.8434], ["Ni", "4i", 0.0768, 0, 0.7677], ["Ni", "4i", 0.2316, 0, 0.3089], ["Ni", "4i", 0.3079, 0, 0.0785], ["Ni", "4i", 0.4612, 0, 0.6156], ["Cu", "2a", 0, 0, 0]], "relaxed_in": "r²SCAN", "starting_structure": "a calculated one from the Alexandria database"}, "values": {"filled_shells": {"Co 3d": {"electrons_per_atom": 7.7, "centre_eV": -3.12, "lower_mark_eV": -5.1, "upper_mark_eV": -1.0}, "Ni 3d": {"electrons_per_atom": 8.8, "centre_eV": -2.41, "lower_mark_eV": -4.5, "upper_mark_eV": -0.9}, "Cu 3d": {"electrons_per_atom": 9.7, "centre_eV": -3.29, "lower_mark_eV": -4.8, "upper_mark_eV": -1.6}}, "states_at_the_fermi_level_per_eV_per_atom": 0.89, "mean_states_per_eV_per_atom_in_ranges_from_the_fermi_level": {"−1.5 to 0 eV": 1.35, "−0.3 to 0 eV": 0.77, "0 to 0.3 eV": 1.17, "0 to 1.5 eV": 0.84}, "shares_at_the_fermi_level_percent": {"Ni 3d": 54, "Co 3d": 34, "Cu 3d": 1, "the rest": 10}, "states_at_the_fermi_level_per_eV_per_atom_of_its_element": {"Co 3d": 0.99, "Ni 3d": 0.79, "Cu 3d": 0.16}}, "ground_state": {"method": "r²SCAN", "program": "our DFT code", "energy_above_hull_meV_per_atom": 39, "magnetic_order": "ferromagnetic"}, "notes_on_the_results": {"notes": ["Within 1.5 eV of the Fermi level the density of states, per eV and atom and averaged over about 0.1 eV, is highest (2.69) at −1.35 eV. Within 1.5 eV of the Fermi level it is lowest (0.29) at the upper end of that range."]}, "run_times": {"this_property": ["Our DFT code, r²SCAN single point with density of states (13 atoms, 484 k-points, 2,800-point k-mesh for the density of states, spin-polarised): 5.3 min on 16 vCPUs (Intel Xeon)."]}}